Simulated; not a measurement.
{"title": "A matched pair for the selective deposition of Mo: MoCl₅, with PhSH as the inhibitor, on TiN(100) and on SiO₂", "precursor": "MoCl₅ [molybdenum pentachloride]", "inhibitor": "PhSH [benzenethiol]", "co-reactant": "H₂ [hydrogen]", "series": ["Selective deposition: each precursor, after PhSH [benzenethiol], on two surfaces. The first is bare TiN(100), and the second is amorphous SiO₂ with 4.1 OH per nm²", "Selective deposition: MoCl₅ [molybdenum pentachloride], after each inhibitor, on two surfaces. The first is bare TiN(100), and the second is amorphous SiO₂ with 4.1 OH per nm²"], "method": "Plane-wave PAW DFT, on periodic slabs. Learned potentials quenched any glass and proposed the poses and paths, and r²SCAN+rVV10 refined the lowest, so it gives the structures, bond lengths and charges. The other functionals' energies are single points on those structures, with hybrids only where the slab has a gap. A lower pose or path may exist, and only a few sorts of first reaction were searched. On a layer those were up to three sorts at what is left of the surface, and one attack on the inhibitor.", "known_errors": "Such calculations failed our test of whether they predict a measured selectivity. A kinetic rule, which we fixed beforehand, turned their energies into a call of growth on one surface, on the other, or with no selectivity. It was right for 22 of 50 published cases (44%), where always saying “no selectivity” is right for 25. Of the 25 selective cases it got 6 and had 3 backwards, and it called 9 of the other 25 selective. Where all the functionals agreed it was right for 19 of 38. On 24 further cases it got 11, as does that same guess. This tests the slabs, the energies and that rule together, and says nothing of any one energy's accuracy. The simpler comparisons of rates that are given here weren't tested themselves, and neither they nor the methods' agreement should be read as a forecast of whether or where a film grows. Each surface is one small, ideal patch, which is taken to stay as it is. A rate is that of the most reactive site that was found, however scarce, so a face with few such sites can seem as reactive as one with many. Steps, grain boundaries, dirt, later reactions, the precursor's decomposition in the gas and the growth of nuclei are left out, so a ratio of first steps' rates isn't a film's selectivity. This method's transition states missed our check against measurements: r²SCAN+rVV10 put 18 of 19, mostly of small molecules on silicon and metals, lower against the gas than experiments do, and was off by 0.38 eV on average (76% of their mean size, or 3.7 decades in a rate at 250 °C), and rev-vdW-DF2 by 0.30 eV (59%). A second check judged r²SCAN+rVV10's mean errors by pass marks that we fixed beforehand. Its measurements are mostly of small molecules, and its desorptions mostly of weakly bound ones, near 200 K. The 55 free-energy barriers to desorption from metals were 22% off, mostly too high, which passes, but is no better than guessing one value for all (rev-vdW-DF2 was 30% off, mostly too low, and misses). Without Au and Ag r²SCAN+rVV10's error is 32%, which would miss. The 31 on bare oxides and graphite were 18% off, which passes (rev-vdW-DF2 was 29% off, and misses). The 20 prefactors of desorption were 1.5 decades off, mostly too high, which only just passes, but is no better than guessing one value for all. The 16 free-energy barriers to a first reaction on metals were 26% off, mostly too low, which misses (rev-vdW-DF2 was 26% off, mostly too low, and misses). The 14 free-energy barriers to a layer's decomposition on metals were 51% off, mostly too high, which misses, and is no better than guessing one value for all (rev-vdW-DF2 was 50% off, and misses). The worst was four times too high, in a perfect layer that left its fragments no free site, and 3 more layers gave no value. The 10 chances that a precursor reacts at a collision were 4.2 decades off, too high in 8, which misses, and is no better than guessing one value for all (rev-vdW-DF2 was 4.0 decades off, too high in 8, and misses). About half of those references are our estimates from the dose that saturates a face, whereas the calculation is for its best site. The 12 chances that H₂ or CH₄ reacts at a collision with a metal were 1.6 decades off, too high in 12, which passes (rev-vdW-DF2 was 1.0 decades off, too high in 10, and passes). The 43 full layers' densities were 27% off, which misses. On metals the outcome was right for 42 of 43 molecules that react on heating, and 18 of 27 that leave whole, which misses. Another 5 of its slowest cases hadn't ended. No rate was checked for a precursor of Mo, Ru or Hf, on a native oxide, or for any precursor on a layer. The SiO₂ slab isn't in its lowest form. The values here count from the slab as it was prepared, unless they say otherwise.", "definitions": "Energies are electronic ones, in eV, with no zero-point term. A binding energy, a top and a reaction energy count from the surface and the molecule apart, and are negative where they lie lower. A reaction's top is its highest saddle, or what stands in for one, and its products may lie higher still. Its barrier is that top above the whole molecule's bound state, as it's given. No barrier was searched between that state and the gas or a path's start, so the desorption barrier is taken as the binding's size. A reaction's values are those of the site where its path was followed, and its product may lie lower at another. A table of the fastest reaction's rates takes each method's own fastest at each temperature. But on a layer each reaction's way in from the gas was followed too, and gives the top where it's the harder step. A layer's loss counts from the intact layer, with any co-reactant apart. It's that of one of the better-held molecules, so a weaker one may go sooner, and the last ones later. A method that has no value for it is given r²SCAN+rVV10's in the fates. Those and the uptakes are a freshly dosed layer's, before any co-reactant. A star marks what is bound to the surface, and ·H a molecule or ligand that has taken up a hydrogen.", "rates": {"about": "Rates are by transition-state theory, from each named method's energies on r²SCAN+rVV10's structures, with a value for each temperature. The spread is the range of the methods' logarithms. rev-vdW-DF2 and optB88-vdW are close kin, so their agreement shows little. Gases are ideal, with their translation, rigid rotation, symmetry number and spin. Calculated vibrations are r²SCAN+rVV10's harmonic ones, of the whole molecule and of the surface's light atoms that it engages. A small imaginary one counts as real, and any under 50 cm⁻¹ is raised to that. Vibrations from the clean face are r²SCAN+rVV10's harmonic ones for the same sort of state without the inhibitor, so they leave out any entropy that crowding takes. Estimated vibrations come from a rule of ours, which turns a gas's rigid motions into soft vibrations and is fitted to calculated ones, so their prefactors are only typical ones. On 919 calculated states, most of them outside that fit, it misses the free energy's thermal part by 12% on average (about 13-fold in a rate at 280 °C), and by far more with bulky ligands, so it's shifted to match a like calculated state where there is one. Every site is taken to cover 0.2 nm², to match the calculated one, to ignore its neighbours and to trap each molecule that strikes it while it's empty. Desorption follows from that by detailed balance. “At once” marks a constant over kT/h, about 10¹³ s⁻¹, where this theory fails and no spread is given. A reaction's rate is how fast an unreacted site is converted for good, if that were its only reaction. A product can fall back until its by-product leaves, or until a further step uses it up, which is assumed to take a second. Only the time that a site spends unreacted is counted, unless a reaction's note says otherwise, so a rate can exceed that step's. A layer's group that leaves as a molecule counts as lost only once it's in the gas. An H atom that splits off an arriving molecule on a metal is assumed not to return. The rate includes the wait for a molecule, so it can't exceed the collisions, and methods that all reach that limit may still differ on the barrier. Tunnelling, other conformers and a weakly bound molecule's free gliding are left out, so the spread isn't the whole error. These are single steps on an ideal face, and not rates of growth.", "celsius": [250, 400, 550], "pressures_Pa": {"precursor": 10, "inhibitor": 100, "co-reactant": 100}}, "surfaces": {"TiN(100)": {"is": "bare TiN(100)", "work_function_eV": {"r²SCAN+rVV10": 2.79}}, "SiO₂": {"is": "amorphous SiO₂ with 4.1 OH per nm²", "note": "This is one patch of 1.5 nm² of one glass, whose sites differ from each other and from other patches'. It has strained small rings, and hollows about 5 Å deep.", "slab's_band_edges_from_the_vacuum_eV": {"r²SCAN+rVV10": {"highest_filled": -8.15, "lowest_empty": -1.93}, "HSE06-D3(BJ)": {"highest_filled": -9.09, "lowest_empty": -1.75}}}}, "precursor_on_the_clean_surfaces": {"TiN(100)": {"cell": "1.16 nm², 104 atoms before the gas, 3×3 k-points and 510 eV", "whole_molecule": {"held_by": "4 bonds between its Cl and the face's Ti and 1 bond between its Mo and the face's N", "shortest_distances_Å": {"its Cl to the face's Ti": 2.42, "its Mo to the face's N": 2.23}, "its_most_stretched_bond": "Mo–Cl, by 10%", "bader_charge_of_the_bound_molecule_e": -1.43, "binding_energy_eV": {"r²SCAN+rVV10": -6.57, "rev-vdW-DF2": -5.69, "optB88-vdW": -5.89, "spread": "0.88 eV (13%)"}, "vibrations": "calculated", "desorption": {"log10_prefactor_per_second_at_400_C": 18.9, "log10_rate_constant_per_second": {"r²SCAN+rVV10": [-43.1, -29.3, -20.5], "rev-vdW-DF2": [-34.6, -22.7, -15.1], "optB88-vdW": [-36.6, -24.2, -16.4], "spread": [8.5, 6.6, 5.4]}}}, "fastest_reaction_by_r²SCAN+rVV10_at_400_C": {"equation": "MoCl₅ → MoCl₄* + Cl*", "doubts": ["Some of these results are doubtful; see the notes after them."], "sort": "scission of its Mo–Cl bond", "lengths_at_its_top_Å": {"Mo–Cl, parting": 3.46}, "bader_charge_of_the_gas's_atoms_at_its_end_e": -1.78, "barrier_eV": {"r²SCAN+rVV10": 0.94, "rev-vdW-DF2": 0.86, "optB88-vdW": 0.83, "spread": "0.11 eV (12%)"}, "top_eV": {"r²SCAN+rVV10": -5.63, "rev-vdW-DF2": -4.83, "optB88-vdW": -5.07, "spread": "0.80 eV (14%)"}, "reaction_energy_eV": {"r²SCAN+rVV10": -6.79, "rev-vdW-DF2": -5.97, "optB88-vdW": -6.19, "spread": "0.82 eV (12%)"}, "vibrations": "calculated", "log10_prefactor_per_second_at_400_C": 12.8, "notes_on_the_results": {"doubts": ["By r²SCAN+rVV10 at 400 °C its product mostly falls back, so its rate rests on the assumed further step, and would be higher if that is quicker."]}}, "log10_rate_of_the_fastest_reaction_per_site_per_second": {"r²SCAN+rVV10": [2.2, 1.7, 1.4], "rev-vdW-DF2": [2.8, 2.2, 1.8], "optB88-vdW": [2.9, 2.3, 1.9], "spread": [0.7, 0.6, 0.5]}}, "SiO₂": {"cell": "1.45 nm², 101 atoms before the gas, 1×1 k-points and 540 eV", "whole_molecule": {"held_by": "1 bond between its Mo and the face's O and 1 hydrogen bond between its Cl and the face's H", "shortest_distances_Å": {"its Mo to the face's O": 2.28, "its Cl to the face's H": 2.11}, "bader_charge_of_the_bound_molecule_e": -0.04, "binding_energy_eV": {"r²SCAN+rVV10": -1.08, "rev-vdW-DF2": -0.9, "optB88-vdW": -1.18, "HSE06-D3(BJ)": -1.15, "spread": "0.28 eV (26%)"}, "vibrations": "calculated", "desorption": {"log10_prefactor_per_second_at_400_C": 17.6, "log10_rate_constant_per_second": {"r²SCAN+rVV10": [8.3, 10.4, 11.7], "rev-vdW-DF2": [10.0, 11.7, 12.8], "optB88-vdW": [7.4, 9.7, 11.1], "HSE06-D3(BJ)": [7.6, 9.9, 11.3], "spread": [2.6, 2.0, 1.7]}}}, "fastest_reaction_by_r²SCAN+rVV10_at_400_C": {"equation": "O–H* + MoCl₅ → O–MoCl₄* + HCl", "doubts": ["Some of these results are doubtful; see the notes after them."], "sort": "exchange of its Cl with the face's O–H", "lengths_at_its_top_Å": {"O–H, parting": 1.83, "H–Cl, forming": 1.31, "Mo–O, forming": 1.96}, "barrier_eV": {"r²SCAN+rVV10": 0.66, "rev-vdW-DF2": 0.6, "optB88-vdW": 0.56, "HSE06-D3(BJ)": 0.64, "spread": "0.10 eV (15%)"}, "top_eV": {"r²SCAN+rVV10": -0.41, "rev-vdW-DF2": -0.31, "optB88-vdW": -0.62, "HSE06-D3(BJ)": -0.51, "spread": "0.31 eV (76%)"}, "reaction_energy_with_the_by_product_in_the_gas_eV": {"r²SCAN+rVV10": -0.2, "rev-vdW-DF2": -0.15, "optB88-vdW": -0.4, "HSE06-D3(BJ)": -0.35, "spread": "0.25 eV (125%)"}, "the_same_with_the_product_settled_to_a_lower_form_which_the_rates_do_not_use_eV": {"r²SCAN+rVV10": -0.67, "rev-vdW-DF2": -0.5, "optB88-vdW": -0.65, "HSE06-D3(BJ)": -0.72, "spread": "0.22 eV (33%)"}, "desorption_barrier_of_the_by_product_eV": {"r²SCAN+rVV10": 0.34, "rev-vdW-DF2": 0.31, "optB88-vdW": 0.4, "HSE06-D3(BJ)": 0.37, "spread": "0.09 eV (26%)"}, "vibrations": "calculated", "log10_prefactor_per_second_at_400_C": 13.3, "notes_on_the_results": {"doubts": ["Another proposed path, which might be lower, came to nothing in DFT."]}}, "log10_rate_of_the_fastest_reaction_per_site_per_second": {"r²SCAN+rVV10": [3.1, 2.3, 1.8], "rev-vdW-DF2": [2.2, 1.6, 1.2], "optB88-vdW": [4.1, 3.7, 3.1], "HSE06-D3(BJ)": [3.8, 3.0, 2.4], "spread": [1.9, 2.1, 1.9]}, "other_reactions": [{"equation": "MoCl₅ → MoCl₄* + Cl*", "no_result": "DFT followed it, but its top, its product or its rate was unsound, so its values are left out. As calculated it wasn't clearly faster than those that are given, though it might be."}]}}, "inhibitor_on_the_clean_surfaces": {"TiN(100)": {"cell": "1.16 nm², 104 atoms before the gas, 3×3 k-points and 510 eV", "whole_molecule": {"held_by": "1 bond between its S and the face's Ti", "shortest_distances_Å": {"its S to the face's Ti": 2.71}, "bader_charge_of_the_bound_molecule_e": -0.1, "binding_energy_eV": {"r²SCAN+rVV10": -1.2, "rev-vdW-DF2": -1.03, "optB88-vdW": -1.18, "spread": "0.17 eV (14%)"}, "vibrations": "calculated", "desorption": {"log10_prefactor_per_second_at_400_C": 17.2, "log10_rate_constant_per_second": {"r²SCAN+rVV10": [6.8, 9.1, 10.6], "rev-vdW-DF2": [8.4, 10.4, 11.6], "optB88-vdW": [7.0, 9.3, 10.7], "spread": [1.6, 1.3, 1.0]}}}, "fastest_reaction_by_r²SCAN+rVV10_at_400_C": {"equation": "PhSH → SPh* + H*, by S–H scission, with the H going to the face's N", "doubts": ["Some of these results are doubtful; see the notes after them."], "sort": "scission of its S–H bond at the face's N", "lengths_at_its_top_Å": {"S–H, parting": 1.5, "H–N, forming": 1.56}, "bader_charge_of_the_gas's_atoms_at_its_end_e": -0.32, "barrier_eV": {"r²SCAN+rVV10": 0.15, "rev-vdW-DF2": 0.18, "optB88-vdW": 0.21, "spread": "0.06 eV (40%)"}, "top_eV": {"r²SCAN+rVV10": -1.05, "rev-vdW-DF2": -0.85, "optB88-vdW": -0.97, "spread": "0.20 eV (19%)"}, "vibrations": "calculated", "log10_prefactor_per_second_at_400_C": 12.5, "notes_on_the_results": {"doubts": ["By r²SCAN+rVV10 at 400 °C its H could return within a second, so its rate holds only if that H is carried off."]}}, "log10_rate_of_the_fastest_reaction_per_site_per_second": {"r²SCAN+rVV10": [5.3, 5.3, 5.2], "rev-vdW-DF2": [5.3, 5.3, 5.0], "optB88-vdW": [5.3, 5.3, 5.2], "spread": [0.0, 0.0, 0.2]}, "other_reactions": [{"equation": "PhSH → SPh* + H*, by S–H scission, on the face's metal atoms", "doubts": ["Some of these results are doubtful; see the notes after them."], "notes_on_the_results": {"doubts": ["Its reaction energy is that of a lower form of the product, to which no way was calculated."]}}, {"equation": "PhSH → SH* + C₆H₅*", "notes_on_the_results": {"doubts": ["At 400 °C its product mostly falls back."]}}]}, "SiO₂": {"cell": "1.45 nm², 101 atoms before the gas, 1×1 k-points and 540 eV", "whole_molecule": {"held_by": "1 hydrogen bond between its S and the face's H and 1 hydrogen bond between its H and the face's O", "shortest_distances_Å": {"its S to the face's H": 2.16, "its H to the face's O": 2.23}, "bader_charge_of_the_bound_molecule_e": 0.07, "binding_energy_eV": {"r²SCAN+rVV10": -0.94, "rev-vdW-DF2": -0.9, "optB88-vdW": -1.17, "HSE06-D3(BJ)": -1.11, "ωB97M-V": -0.98, "spread": "0.27 eV (29%)"}, "vibrations": "calculated", "desorption": {"log10_prefactor_per_second_at_400_C": 17.2, "log10_rate_constant_per_second": {"r²SCAN+rVV10": [9.5, 11.2, 12.3], "rev-vdW-DF2": [9.9, 11.6, 12.6], "optB88-vdW": [7.3, 9.5, 10.9], "HSE06-D3(BJ)": [7.9, 10.0, 11.3], "ωB97M-V": [9.1, 10.9, 12.0], "spread": [2.6, 2.1, 1.7]}}}, "fastest_reaction_by_r²SCAN+rVV10_at_400_C": {"equation": "OH* + PhSH → SPh* + H₂O", "sort": "condensation of its S–H with the face's O–H group", "lengths_at_its_top_Å": {"S–H, parting": 1.93, "Si–O, parting": 1.78, "H–O, forming": 1.03, "Si–S, forming": 2.59}, "barrier_eV": {"r²SCAN+rVV10": 1.83, "rev-vdW-DF2": 1.8, "optB88-vdW": 1.93, "HSE06-D3(BJ)": 1.87, "ωB97M-V": 1.96, "spread": "0.16 eV (9%)"}, "top_eV": {"r²SCAN+rVV10": 0.89, "rev-vdW-DF2": 0.91, "optB88-vdW": 0.76, "HSE06-D3(BJ)": 0.76, "ωB97M-V": 0.98, "spread": "0.22 eV (25%)"}, "reaction_energy_with_the_by_product_in_the_gas_eV": {"r²SCAN+rVV10": 0.26, "rev-vdW-DF2": 0.22, "optB88-vdW": 0.11, "HSE06-D3(BJ)": 0.05, "ωB97M-V": 0.19, "spread": "0.21 eV (81%)"}, "desorption_barrier_of_the_by_product_eV": {"r²SCAN+rVV10": 0.32, "rev-vdW-DF2": 0.23, "optB88-vdW": 0.28, "HSE06-D3(BJ)": 0.21, "ωB97M-V": 0.27, "spread": "0.11 eV (34%)"}, "vibrations": "calculated", "log10_prefactor_per_second_at_400_C": 11.0}, "log10_rate_of_the_fastest_reaction_per_site_per_second": {"r²SCAN+rVV10": [-10.4, -8.4, -7.0], "rev-vdW-DF2": [-10.6, -8.5, -7.1], "optB88-vdW": [-9.2, -7.4, -6.2], "HSE06-D3(BJ)": [-9.2, -7.4, -6.3], "ωB97M-V": [-11.3, -9.1, -7.6], "spread": [2.1, 1.7, 1.4]}, "other_reactions": [{"equation": "PhSH → SPh* + H*, by S–H scission, opening one of the face's Si–O bonds", "notes_on_the_results": {"doubts": ["At 400 °C its product mostly falls back."]}}]}}, "inhibitor_layers": {"TiN(100)": {"form": "a layer of C₆H₅S from PhSH, held by S–Ti bonds (PhSH → C₆H₅S* + ½ H₂)", "molecules_in_the_cell": 5, "molecules_per_nm2": 2.8, "height_Å": 4.6, "bonds_to_the_face": {"S–Ti": {"for_each_molecule": 1.2, "mean_Å": 2.53}}, "share_of_the_face_hidden_from_above": 0.94, "widest_opening_from_above_Å": 1.2, "widest_opening_with_one_missing_Å": 2.6, "energy_of_adding_the_first_eV": {"r²SCAN+rVV10": -2.12, "rev-vdW-DF2": -1.83, "optB88-vdW": -2.0, "spread": "0.29 eV (14%)"}, "loss_by_H₂": {"equation": "C₆H₅S* + H₂ → PhSH + H*", "doubts": ["Some of these results are doubtful; see the notes after them."], "top_eV": {"r²SCAN+rVV10": 0.82, "rev-vdW-DF2": 0.79, "optB88-vdW": 0.85, "spread": "0.06 eV (7%)"}, "note": "In r²SCAN+rVV10 its top is crossed far faster than this, and the rate is set by the escape of what leaves.", "reaction_energy_with_the_by_product_adsorbed_eV": {"r²SCAN+rVV10": 0.7, "rev-vdW-DF2": 0.7, "optB88-vdW": 0.73, "spread": "0.03 eV (4%)"}, "reaction_energy_with_the_by_product_in_the_gas_eV": {"r²SCAN+rVV10": 2.27, "rev-vdW-DF2": 2.08, "optB88-vdW": 2.34, "spread": "0.26 eV (11%)"}, "vibrations": "calculated", "log10_rate_per_molecule_per_second": {"r²SCAN+rVV10": [-12.4, -7.7, -4.7], "rev-vdW-DF2": [-10.6, -6.3, -3.6], "optB88-vdW": [-13.1, -8.2, -5.1], "spread": [2.5, 1.9, 1.5]}, "notes_on_the_results": {"doubts": ["The layer is crowded, in that its weakest molecule gains 0.7 eV less than a lone one in r²SCAN+rVV10. Any one molecule's loss can relieve that, so a fast loss may only thin the layer."]}}}, "SiO₂": {"no_layer": "No layer was built, since by r²SCAN+rVV10 the whole molecule leaves within a second even at 100 °C, and no reaction that was found would leave a lasting product within an hour at 1 kPa and up to 400 °C."}}, "precursor_on_a_full_layer": {"TiN(100)": {"cell": "1.78 nm², with 220 atoms in the slab and its layer, 2×2 k-points and a cutoff of 510 eV", "whole_molecule": {"held_by": "bonding of its Cl to the face's Ti and bonding of its Mo to an inhibitor's S", "shortest_distances_Å": {"its Cl to the face's Ti": 2.42, "its Mo to an inhibitor's S": 2.5}, "height_of_its_Mo_above_the_undisturbed_layer's_highest_heavy_atom_Å": -1.8, "bader_charge_of_the_bound_molecule_e": -1.25, "binding_energy_eV": {"r²SCAN+rVV10": -3.14, "rev-vdW-DF2": -2.45, "optB88-vdW": -2.78, "spread": "0.69 eV (22%)"}, "vibrations": "estimated", "desorption": {"log10_prefactor_per_second_at_400_C": 19.3, "log10_rate_constant_per_second": {"r²SCAN+rVV10": [-10.1, -3.6, 0.6], "rev-vdW-DF2": [-3.5, 1.6, 4.8], "optB88-vdW": [-6.7, -0.9, 2.8], "spread": [6.6, 5.2, 4.2]}}}, "fastest_reaction_by_r²SCAN+rVV10_at_400_C": {"equation": "[C₆H₅S]* + MoCl₅ → Cl* + [C₆H₅S]MoCl₄*, where the inhibitor's group is in square brackets", "doubts": ["Some of these results are doubtful; see the notes after them."], "sort": "an attack at the S that anchors the inhibitor, with a ligand going to the face's Ti", "vibrations": "estimated", "notes_on_the_results": {"doubts": ["A constrained structure stands in for its transition state, so its rate is rough. By r²SCAN+rVV10 at 400 °C its product mostly falls back, so its rate rests on the assumed further step, and would be higher if that is quicker.", "No top was located before its product, and none is given. A constrained structure beyond that product stands in for one in its rates, which would be about the same without it.", "The surface without what leaves was built afresh from the undisturbed layer, which gave a lower form than the search's own. No path to that form was searched.", "In that form its ligand is on a like atom near the one that its path reached."]}}, "log10_rate_of_the_fastest_reaction_per_site_per_second": {"r²SCAN+rVV10": [-1.3, -0.9, -0.2], "rev-vdW-DF2": [-1.5, -0.7, -0.5], "optB88-vdW": [-1.6, -1.1, 0.2], "spread": [0.3, 0.4, 0.7]}}}, "precursor_on_a_layer_with_one_molecule_missing": {"TiN(100)": {"cell": "1.78 nm², with 208 atoms in the slab and its layer, 2×2 k-points and a cutoff of 510 eV", "doubts": ["Some of these results are doubtful; see the notes after them."], "not_searched": ["No further reaction was searched, since in the learned potential the precursor reacts freely with the face itself."], "whole_molecule": {"held_by": "bonding of its Cl to the face's Ti and bonding of its Mo to the face's N", "shortest_distances_Å": {"its Cl to the face's Ti": 2.42}, "height_of_its_Mo_above_the_undisturbed_layer's_highest_heavy_atom_Å": -1.1, "bader_charge_of_the_bound_molecule_e": -1.45, "binding_energy_eV": {"r²SCAN+rVV10": -5.43, "rev-vdW-DF2": -4.8, "optB88-vdW": -4.98, "spread": "0.63 eV (12%)"}, "vibrations": "estimated", "desorption": {"log10_prefactor_per_second_at_400_C": 19.3, "log10_rate_constant_per_second": {"r²SCAN+rVV10": [-32.2, -20.7, -13.4], "rev-vdW-DF2": [-26.1, -16.0, -9.6], "optB88-vdW": [-27.9, -17.4, -10.7], "spread": [6.1, 4.7, 3.8]}}}, "fastest_reaction_by_r²SCAN+rVV10_at_400_C": {"equation": "MoCl₅ → MoCl₄* + Cl*", "doubts": ["Some of these results are doubtful; see the notes after them."], "sort": "scission of its Mo–Cl bond", "lengths_at_its_top_Å": {"Mo–Cl, parting": 3.57}, "barrier_eV": {"r²SCAN+rVV10": 1.21, "rev-vdW-DF2": 1.08, "optB88-vdW": 1.05, "spread": "0.16 eV (13%)"}, "top_eV": {"r²SCAN+rVV10": -4.22, "rev-vdW-DF2": -3.71, "optB88-vdW": -3.93, "spread": "0.51 eV (12%)"}, "reaction_energy_eV": {"r²SCAN+rVV10": -4.56, "rev-vdW-DF2": -4.11, "optB88-vdW": -4.31, "spread": "0.45 eV (10%)"}, "vibrations": "from the clean face and estimated", "log10_prefactor_per_second_at_400_C": 13.2, "notes_on_the_results": {"doubts": ["By r²SCAN+rVV10 at 400 °C its product mostly falls back, so its rate rests on the assumed further step, and would be higher if that is quicker.", "Its saddle wasn't followed down to the reactants and the products.", "The search moved inhibitors by up to 2.1 Å across the face, and the energies include that. No barrier to those moves was calculated, so the layer may block more than this shows."]}}, "log10_rate_of_the_fastest_reaction_per_site_per_second": {"r²SCAN+rVV10": [-8.4, -6.4, -5.1], "rev-vdW-DF2": [-6.6, -5.0, -4.0], "optB88-vdW": [-6.4, -4.9, -3.9], "spread": [2.0, 1.5, 1.2]}, "other_reactions": [{"equation": "MoCl₅ → its products* (Mo–Cl parted)", "doubts": ["Some of these results are doubtful; see the notes after them."], "r²SCAN+rVV10": {"reaction_energy_eV": -2.6}, "notes_on_the_results": {"doubts": ["No barrier was found.", "At 400 °C its product mostly falls back.", "That nothing hinders its way from the gas is the learned potential's finding alone."]}}], "notes_on_the_results": {"doubts": ["The search moved inhibitors by up to 2.0 Å across the face, and the energies include that. No barrier to those moves was calculated, so the layer may block more than this shows."]}}}, "comparison": {"about": "These are calculated steps on ideal slabs, and no forecast of whether or where a film grows, even where the methods agree. A rule that we built on such steps called 22 of 50 published cases of selective deposition rightly (44%), where always saying “no selectivity” gets 25. What follows comes from the same states as the rates above. The precursor's uptake is how often an empty site gains it for at least a second. Where the bound molecule stays that long, every collision is assumed to count, less any that a calculated saddle before that state turns back. Otherwise it's the collisions times the chance of its likeliest reaction that leaves its central atom there. It has a range where a product can fall back or carry that atom off, or where the whole molecule, if it ignored its neighbours, would fill most sites but leaves within a second, as the further step that uses that state up takes a second or no time. Where r²SCAN+rVV10 has a by-product leave within that second, its calculated exit is the further step, and gives no range. By our own criterion the inhibitor stays where a lone molecule takes the layer's form within 100 s at 100 Pa, and then can't return to the gas within a second. A form that loses an H to a metal, or an acidic one to a bare metallic nitride's N or a metal's adsorbed O (whose hop to the metal is assumed), stays instead unless it's over 0.2 eV uphill in free energy, with that H adsorbed or gone as H₂ at 0.1 Pa, and always where we lack the H's energy. The layer is then taken to be complete, unless heat removes one of its molecules, or takes one over the top of a scission on a metal (other than a β hydrogen's), within a second, which may only thin it, and the precursor then has no rate. Nor has it where a form that wouldn't last crosses such a top, or loses one of two fragments other than H, sooner than it returns to the gas. Otherwise, where no form stays the surface is taken to be clean, though a few molecules may still break there, and where only another form does, whose layer wasn't calculated, the precursor has no rate. A layer is full by our own cut-off on what a further molecule gains, and a missing molecule's site is as it was before the inhibitor came. Further bonds, cross-links and reactions of a molecule's leftover ligands are left out, and only a few sorts of loss were searched. A form that has given off a by-product is assumed not to return, though on a hydroxylated oxide it might, by taking a neighbouring OH's proton.", "the_inhibitor's_fate": {"TiN(100)": {"note": "These leave out its decomposition, which has no calculated rate.", "r²SCAN+rVV10": ["stays unless it decomposes", "stays unless it decomposes", "stays unless it decomposes"], "rev-vdW-DF2": ["stays unless it decomposes", "stays unless it decomposes", "stays but may not fill its layer"], "optB88-vdW": ["stays unless it decomposes", "stays unless it decomposes", "stays unless it decomposes"]}, "SiO₂": {"r²SCAN+rVV10": ["reacts too slowly to stay", "reacts too slowly to stay", "reacts too slowly to stay"], "rev-vdW-DF2": ["reacts too slowly to stay", "reacts too slowly to stay", "reacts too slowly to stay"], "optB88-vdW": ["reacts too slowly to stay", "reacts too slowly to stay", "reacts too slowly to stay"], "HSE06-D3(BJ)": ["reacts too slowly to stay", "reacts too slowly to stay", "reacts too slowly to stay"], "ωB97M-V": ["reacts too slowly to stay", "reacts too slowly to stay", "reacts too slowly to stay"]}}, "log10_of_the_precursor's_uptake_on_TiN(100)_over_that_on_SiO₂": {"without the inhibitor": {"r²SCAN+rVV10": [1.0, 1.8, 2.2], "rev-vdW-DF2": [2.0, 2.5, 2.8], "optB88-vdW": [0.0, 0.4, 1.0], "spread": [2.0, 2.1, 1.8]}}, "at_400_C": {"the inhibitor": "By r²SCAN+rVV10, on TiN(100) the inhibitor stays unless it decomposes, and on SiO₂ it reacts too slowly to stay. On TiN(100) the layer's form lasts only if the H that it loses is carried off. On TiN(100) no rate is given for the layer's loss by heat.", "without the inhibitor": "By r²SCAN+rVV10, on TiN(100) the precursor binds by 6.6 eV and stays, and is assumed to be taken up at every collision, which is an upper limit, as any barrier on its way in is left out. On SiO₂ the precursor is taken up by reacting (O–H* + MoCl₅ → O–MoCl₄* + HCl), at about 10^2 s⁻¹. On SiO₂ that reaction may have an easier way than the one that is given, so the rate may be too low. Its calculated uptake is at least tenfold faster on TiN(100) by r²SCAN+rVV10 and rev-vdW-DF2, but within tenfold on the two by optB88-vdW. It's over 1 s⁻¹ on both by all 3 methods."}}, "run_times": {"about": "Measured hours of all the calculations that this pair draws on, most of which other records share. A card is a GPU.", "programs": ["dft", "dft", "PET-MAD-S 1.6.0", "dft-python", "simple-dftd3 1.7"], "r²SCAN+rVV10": {"core_hours": 1402.5}, "rev-vdW-DF2": {"core_hours": 146.49}, "optB88-vdW": {"core_hours": 186.7}, "HSE06-D3(BJ)": {"core_hours": 1.54, "card_hours": 0.1}, "ωB97M-V": {"core_hours": 0.38, "card_hours": 0.07}, "searches, and other runs": {"core_hours": 512.1, "card_hours": 0.2}}}